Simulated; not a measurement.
{"formula": "Ti6IrSn2", "space_group": "P-62m", "property": "relaxed structure and formation energy", "method": {"name": "r²SCAN", "program": "dft", "known_error": "On alloys and other crystals with few anions or none in our tests, it missed measured formation enthalpies by 0.05 eV per atom and volumes by 1.5% on average. Its competing phases and elements may have used any of our builds. Put on one zero, their energies agreed within 0.13 meV per atom in nine of ten, but about one magnetic run in fifty ended in another state."}, "notes": ["A learned potential took the relaxation's first steps, and DFT finished it. No distortion of lower symmetry was looked for, except any that an order of spins or orbitals brings, so the crystal may be unstable against one.", "The values with spin–orbit coupling rest on a further run, with no atom moved and the spins started along c. All the others leave it out.", "The hull is built from a list of measured and predicted phases of these elements, in the same method. Most of those were relaxed by a learned potential and then loosely by DFT, which in a few left the potential's cell as it was.", "In our tests the cohesive energies of 22 transition metals missed by 0.4 eV per atom on average, and a compound carries its elements' errors in proportion.", "The states at the Fermi level are averaged over about 0.1 eV.", "A label such as Ti1 counts that element's sites, in the structure's order.", "The formation energy is relative to ω-Ti (lower in r²SCAN than its usual form), fcc Ir and grey Sn.", "Our list of phases has no other structure of this formula, so none was compared.", "r²SCAN puts grey tin, the reference for Sn, about 0.1 eV per atom too far below white tin, the metal (against the real difference in Mehl et al., arXiv:2010.07168). So a metal's formation energy can be about 0.1 eV too high for each Sn atom, as our fit to measured intermetallics also finds, with a wide scatter. That changes its energy above the hull only where elemental Sn is a competing phase."], "caution": "Some of these results are doubtful; see the notes after them.", "values": {"formation_energy_eV_per_atom": -0.478, "energy_above_hull_meV_per_atom": 37, "cohesive_energy_eV_per_atom": 5.12, "band_gap_eV": 0.0, "states_at_fermi_level_per_eV_per_atom": 0.48, "unenhanced_sommerfeld_coefficient_mJ_per_K2_per_mol_of_atoms": 1.14, "density_g_per_cm3": 7.29, "volume_Å3_per_atom": 18.15, "magnetic_order": "antiferromagnetic", "kind_of_order_is_decided_in_this_method": true, "net_moment_μB_per_formula_unit": 0.0, "formation_energy_with_spin_orbit_eV_per_atom": -0.48, "band_gap_with_spin_orbit_eV": 0.0, "states_at_fermi_level_with_spin_orbit_per_eV_per_atom": 0.5, "dimensions_of_bonding": 3, "is_polar": false, "nearest_neighbours_Å": {"Ti–Ir": 2.53, "Ti–Sn": 2.87}, "neighbours": {"Ti1": "4 Sn at 2.87 Å, 1 Ir at 2.95 Å and 8 Ti (4 at 3.06, 2 at 3.18 and 2 at 3.25 Å)", "Ti2": "2 Ir at 2.53 Å (80° apart), 2 Sn at 2.89 Å and 10 Ti at 3.06 to 3.35 Å", "Ir": "9 Ti (6 at 2.53 and 3 at 2.95 Å)", "Sn": "9 Ti (6 at 2.87 and 3 at 2.89 Å) and 2 Sn at 3.25 Å"}, "shortest_distances_of_other_pairs_Å": {"Ir–Ir": 3.25}, "lowest_mixture_of_other_formulas": [{"formula": "Ti2Sn", "space_group": "P6_3/mmc", "share_of_atoms": 0.667, "formation_energy_eV_per_atom": -0.382, "structure_is_from": "the Materials Project"}, {"formula": "Ti2Ir", "space_group": "I4/mmm", "share_of_atoms": 0.333, "formation_energy_eV_per_atom": -0.781, "structure_is_by_analogy": true}], "energy_above_that_mixture_meV_per_atom": 37}, "structure": {"cell": {"a": 7.613, "c": 3.254}, "sites": [["Ti", "3f", 0.3872, 0, 0], ["Ti", "3g", 0.7459, 0, 0.5], ["Ir", "1a", 0, 0, 0], ["Sn", "2d", "1/3", "2/3", 0.5]], "relaxed_in": "r²SCAN", "before_relaxation": {"source": "a calculated one from the Alexandria database", "space_group": "P-62m", "cell": {"a": 7.612, "c": 3.261}, "sites": [["Ti", "3f", 0.3847, 0, 0], ["Ti", "3g", 0.7447, 0, 0.5], ["Ir", "1a", 0, 0, 0], ["Sn", "2d", "1/3", "2/3", 0.5]]}}, "notes_on_the_results": {"notes": ["Only some starts reach its moments, and DFT often gives such a metal moments that the real one lacks, so this one's may not be real.", "In its magnetic order, a distortion shifts atoms by up to 0.01 Å, which is averaged out in the structure that is given."]}, "run_times": {"relaxation_and_ground_state": ["The learned potential PET-MAD, first guess at the structure, which DFT may not use (9 atoms): 9 s on 4 vCPUs (AMD EPYC).", "r²SCAN single point, 12 runs (9 atoms): from 12 s (300 k-points, light settings) to 41 s (300 k-points, spin-polarised, light settings) on 4 vCPUs, summing to 4.8 min.", "r²SCAN single point, 4 runs (18 atoms, spin-polarised): from 30 s (150 k-points, light settings) to 74 s (392 k-points) on 16 vCPUs (AMD EPYC), summing to 3.1 min.", "r²SCAN relaxation, 2 runs (9 atoms, 300 k-points, 6 steps): 28 to 31 s each on 4 vCPUs (AMD EPYC).", "r²SCAN relaxation, 2 runs: 12 s (9 atoms, 784 k-points, 4 steps) and 92 s (18 atoms, 150 k-points, spin-polarised, 5 steps) on 16 vCPUs (AMD EPYC).", "r²SCAN single point with band energies (18 atoms, 392 k-points, bands at 127 k-points, spin-polarised): 2.0 min on 16 vCPUs (AMD EPYC).", "r²SCAN single point with density of states (18 atoms, 64 k-points, 512-point k-mesh for the density of states, spin-polarised): 37 s on 16 vCPUs (AMD EPYC).", "r²SCAN+SOC single point with density of states (18 atoms, 64 k-points, 512-point k-mesh for the density of states): 2.1 min on 16 vCPUs (Intel Xeon).", "Together these used 2.9 vCPU-hours."]}}